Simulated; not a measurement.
{"formula": "Sc2InSn2", "space_group": "P4/mbm", "property": "Mössbauer parameters", "of": {"nucleus": "119Sn"}, "method": {"name": "r²SCAN", "program": "dft", "known_error": "In our tests its isomer shifts missed 27 measured ones by 0.12 mm/s on average, and its splittings were typically a quarter off, and too large for tin(II)."}, "notes": ["The parameters are for atoms at rest. Velocities are for the γ ray of 23.87 keV. The splitting has the sign of eQVzz, for the excited level's tabulated quadrupole moment Q of −132 mb (Stone, IAEA, INDC(NDS)-0833, 2021).", "The isomer shift is against CaSnO₃ or SnO₂, from the density at the nucleus by a straight line that is fitted to the measured shifts of 27 sites. How well it ranks similar crystals hasn't been tested.", "Spin–orbit coupling is left out, which can move the gradients at and beside In and Sn. In our tests it moved some heavy elements' by next to nothing, and Bi's in Bi₂Se₃ by over half."], "values": {"sites": {"Sn": {"isomer_shift_mm_per_s": 1.92, "quadrupole_splitting_mm_per_s": 1.39, "Vzz_1e21_V_per_m2": -16.7, "asymmetry": 0.1, "Vzz_axis": "along c"}}}, "structure": {"cell": {"a": 7.584, "c": 4.149}, "sites": [["Sc", "4g", 0.1718, 0.6718, 0], ["In", "2b", 0, 0, 0.5], ["Sn", "4h", 0.3669, 0.8669, 0.5]], "relaxed_in": "r²SCAN", "starting_structure": "a guess, made by putting other elements into a known structure and scaling its cell"}, "ground_state": {"method": "r²SCAN", "program": "dft", "energy_above_hull_meV_per_atom": 137, "magnetic_order": "none"}, "notes_on_the_results": {"notes": ["By Löwdin's projections, Sn's valence shell holds 1.35 s and 3.11 p electrons, of which the p orbital along the axis of Vzz holds 1.21 electrons, and the two across it 0.95 each on average. These counts move charge from anions to cations, so they compare only between sites with like neighbours, and to about 0.03 electron. In our tests such counts followed large changes of a gradient, but not always those of about 10%. In a few test crystals an s electron was worth about +3.6 mm/s of shift, and a p electron −0.4."]}, "run_times": {"this_property": ["r²SCAN single point with electric field gradients, 2 runs (10 atoms): 9 s (784 k-points) and 15 s (1,664 k-points) on 16 vCPUs (AMD EPYC).", "r²SCAN single point (10 atoms, 384 k-points): 30 s on 4 vCPUs (AMD EPYC).", "Together these used 8.4 vCPU-minutes."]}}